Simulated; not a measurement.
{"material": "amorphous C₆₅H₂₁Si₁₄ at 1.864 g/cm³", "nominal_atomic_percent": {"C": 65.0, "H": 21.0, "Si": 14.0}, "how_its_cells_were_made": "Learned potentials (NEPs) cooled 6 melts of about 114 atoms (starting temperature 4000 K) at 8.8 to 140 K/ps, at the stated density. Of several coolings of each, the amorphous one of lowest energy was annealed by the learned potential PET-MAD. The amorphous ones were 5 from NEP89. VASP, in r²SCAN+rVV10 without spin, then relaxed each glass's atoms at 0 K. Springs hindered gas molecules from forming while it was hot. The density is an input. So fast a quench leaves far more dangling bonds than a real film has, and the composition may really crystallise or unmix.", "remarks": ["Some of these results are doubtful; see the notes after them."], "cell": "Number 2 of 5. One cell's values scatter about the glass's.", "atoms_in_the_cell": {"C": 74, "H": 24, "Si": 16}, "structure": {"method": "A learned potential's quench, last relaxed in r²SCAN+rVV10 by our DFT code.", "cubic_cell_side_angstrom": 10.667, "positions_angstrom": {"C": [[3.31, 7.21, 5.8], [9.25, 8.65, 6.01], [8.53, 0.16, 2.85], [6.51, 2.98, 8.4], [4.68, 6.76, 5.96], [8.47, 1.66, 2.57], [6.06, 6.96, 0.92], [4.62, 4.13, 2.94], [5.52, 3.53, 7.39], [8.13, 10.32, 8.44], [9.21, 5.69, 2.43], [8.08, 4.81, 7.87], [9.12, 6.3, 5.51], [7.14, 2.28, 3.15], [1.47, 7.61, 10.32], [8.79, 1.73, 9.5], [0.26, 8.14, 0.07], [9.72, 10.26, 10.28], [8.01, 1.01, 8.58], [8.22, 4.06, 5.6], [7.77, 3.78, 8.66], [5.89, 4.59, 6.59], [9.92, 7.51, 5.5], [9.48, 4.87, 5.1], [1.47, 8.79, 5.63], [4.51, 1.19, 7.42], [8.41, 7.59, 0.4], [5.15, 6.2, 1.68], [6.88, 5.24, 2.93], [7.43, 9.68, 7.32], [9.79, 1.01, 10.23], [0.7, 7.62, 5.27], [7.85, 5.99, 2.2], [6.45, 8.51, 9.84], [2.31, 1.69, 1.49], [9.42, 4.56, 3.44], [7.88, 8.49, 10.08], [6.13, 10.07, 7.06], [10.64, 3.12, 0.4], [9.61, 3.81, 10.39], [8.66, 9.6, 9.56], [5.79, 0.75, 7.44], [0.63, 2.47, 4.3], [0.2, 9.57, 0.14], [1.32, 1.03, 0.78], [7.79, 6.34, 6.0], [7.38, 4.98, 6.54], [5.66, 7.78, 6.32], [4.9, 5.37, 5.81], [9.8, 7.35, 0.66], [2.7, 8.35, 10.42], [5.96, 2.83, 9.78], [9.77, 10.22, 3.43], [5.56, 5.24, 2.58], [3.88, 10.0, 1.16], [3.97, 7.53, 10.38], [1.39, 10.28, 0.46], [7.09, 7.53, 6.31], [4.25, 2.69, 7.4], [6.96, 1.66, 7.74], [7.96, 8.61, 6.56], [2.65, 9.59, 0.43], [5.23, 9.13, 6.47], [3.46, 0.06, 7.3], [7.45, 10.07, 2.63], [8.72, 3.14, 9.58], [5.83, 2.89, 0.33], [0.98, 10.22, 5.78], [7.45, 6.85, 1.15], [0.14, 1.73, 0.27], [10.15, 6.38, 1.65], [3.85, 9.65, 6.18], [2.88, 8.53, 5.91], [5.51, 7.77, 10.54]], "H": [[0.01, 0.02, 3.02], [2.39, 5.81, 1.44], [0.53, 6.2, 1.82], [9.12, 0.77, 5.87], [6.81, 1.64, 3.99], [3.59, 10.15, 8.23], [2.12, 2.74, 1.71], [1.08, 10.34, 8.58], [9.01, 5.36, 8.01], [4.81, 9.74, 0.65], [0.76, 3.72, 0.85], [6.53, 10.48, 2.25], [3.77, 4.19, 2.25], [1.53, 6.56, 10.06], [7.47, 9.0, 2.82], [3.0, 3.04, 10.0], [9.83, 9.16, 3.16], [3.09, 4.92, 8.45], [7.4, 1.94, 6.78], [9.56, 4.89, 10.46], [8.45, 1.79, 1.49], [6.08, 9.21, 9.11], [3.84, 6.69, 9.69], [8.51, 3.13, 6.07]], "Si": [[0.54, 4.01, 5.49], [3.88, 0.96, 2.09], [2.92, 3.45, 8.57], [3.73, 4.52, 4.61], [7.67, 3.92, 3.85], [3.41, 8.83, 2.6], [9.86, 10.27, 5.35], [1.89, 6.11, 5.23], [5.54, 2.59, 2.14], [1.56, 0.39, 7.37], [1.76, 1.04, 4.74], [1.03, 2.74, 7.41], [2.99, 2.71, 5.9], [10.03, 2.82, 3.1], [3.68, 10.46, 4.22], [3.49, 6.81, 1.43]]}}, "density": {"method": "It's an input.", "g_per_cm3": 1.86}, "pressure": {"method": "The static pressure at that density, in r²SCAN+rVV10 by our DFT code.", "known_error": "It was within 1.5 GPa of VASP's in 19 films. It depends on the quench, and isn't a prediction of a deposited film's stress.", "gpa": -2.2}, "thermal_conductivity": {"method": "Calculated by the harmonic theory of Allen and Feldman, in r²SCAN+rVV10 without spin, by our plane-wave PAW DFT code. That relaxed the cell's atoms again at its volume, to 0.003 eV/Å, and found its force constants by perturbation theory, at 500 eV and the k-point (¼, ¼, ¼). They were interpolated to 4×4×4 wavevectors. The long-ranged forces of the Born charges are left out in this cell, where the filled and empty levels at that k-point, which may be a defect's, lie within 0.5 eV, and the levels there are smeared by 0.05 eV. A mode's diffusivity sums its couplings to the others by the heat flux, and we gave that sum's delta function a Gaussian's standard deviation of 2.2 meV, which is four spacings of the lower half of the modes. The modes have Bose–Einstein statistics, and the structure is frozen at every temperature. Anharmonicity, the long free paths of sound waves, any electrons' heat and a film's interfaces are left out.", "known_error": "It failed its check, and can read far too low. For 17 films of silicon nitride, silicon and carbon at room temperature, it gave a median 0.7 of the measured value, and 0.4 to 1.0 for eight in ten. It told them apart no better than one constant does. Hydrogenated silicon came out at a third of the measured value, and a bulk diamond-like carbon at under a tenth. Three carbon films read 0.8 to 1.5 at room temperature, and 0.4 to 0.9 at 100 K.", "at_300_k_w_per_m_k": 0.872, "along_x_y_and_z_at_300_k_w_per_m_k": [1.16, 0.964, 0.49], "by_temperature_w_per_m_k": {"100 K": 0.328, "150 K": 0.507, "200 K": 0.656, "250 K": 0.776, "300 K": 0.872, "400 K": 1.01, "500 K": 1.1, "600 K": 1.16}}, "notes_on_the_results": {"remarks": ["1 of the 6 melts ended with crystallites or stacked layers, and is left out."]}, "run_times": ["r²SCAN+rVV10 relaxation, perturbation theory and Allen–Feldman sums in our DFT code (114 atoms): 547 s on 16 vCPUs (AMD EPYC)."]}